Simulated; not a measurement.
{"formula": "La6PdAl2", "space_group": "P-62m", "property": "electric field gradients and quadrupole couplings", "method": {"name": "r²SCAN", "program": "our DFT code", "known_error": "These runs use our DFT code's usual PAW data, as the ground state did."}, "notes": ["The gradients are for atoms at rest. Vzz is the tensor's principal value of largest size. A coupling is the size of eQVzz/h, for the isotope's tabulated quadrupole moment Q (Stone, IAEA, INDC(NDS)-0833, 2021). A site's number counts its element's sites in the structure's order."], "caution": "Some of these results are doubtful; see the notes after them.", "structure": {"cell": {"a": 8.984, "c": 3.928}, "sites": [["La", "3f", 0.4062, 0, 0], ["La", "3g", 0.7473, 0, 0.5], ["Pd", "1a", 0, 0, 0], ["Al", "2d", "1/3", "2/3", 0.5]], "relaxed_in": "r²SCAN", "starting_structure": "a calculated one from the Alexandria database"}, "values": {"sites": {"La1": {"Vzz_1e21_V_per_m2": 14.8, "asymmetry": 0.19, "isotope": "139La", "quadrupole_coupling_size_MHz": 73.8, "highest_NQR_line_MHz": 15.8}, "La2": {"Vzz_1e21_V_per_m2": 7.2, "asymmetry": 0.95, "isotope": "139La", "quadrupole_coupling_size_MHz": 35.8, "highest_NQR_line_MHz": 6.93}, "Pd": {"Vzz_1e21_V_per_m2": 12.3, "asymmetry": 0.02, "isotope": "105Pd", "quadrupole_coupling_size_MHz": 197, "highest_NQR_line_MHz": 59.0}, "Al": {"Vzz_1e21_V_per_m2": 2.88, "asymmetry": 0.07, "Vzz_axis": "along c", "isotope": "27Al", "quadrupole_coupling_size_MHz": 10.2, "highest_NQR_line_MHz": 3.06}}}, "ground_state": {"method": "r²SCAN", "program": "our DFT code", "energy_above_hull_meV_per_atom": 57, "magnetic_order": "antiferromagnetic", "kind_of_order_is_decided_in_this_method": false}, "notes_on_the_results": {"notes": ["By Löwdin's projections in our DFT code, Al's p orbital along the axis of Vzz holds 0.64 electrons, and the two across it 0.79 each on average. These counts move charge from anions to cations, so they compare only between sites with like neighbours, and to about 0.03 electron. In our tests an imbalance of under 0.2 electron followed the gradient poorly.", "The gradient at Pd is what is left of large parts that cancel. In our repeats of gradients over 0.3 × 10²¹ V/m² that passed our other checks, our DFT code's and VASP's sizes differed by over a quarter at 3 of 36 sites of Pd.", "At La1, La2 and Pd, a coarser mesh of k-points may change the gradient by up to a quarter, or by 0.04 × 10²¹ V/m² where it is small.", "The gradients are those of the magnetic state, whose order, uneven filling of the orbitals or slight distortion can give a site a gradient or an asymmetry that the structure's symmetry forbids. Where it makes a site's atoms differ, the largest is given. Vzz runs from +13.8 to +14.8 at La1 and from −6.75 to +7.20 at La2. An NQR line leaves out the hyperfine field of that order, which would split it.", "Where the asymmetry is near 1, Vzz's sign and axis say little.", "The remaining notes are on the crystal's structure and ground state.", "The magnetic order is undecided, since the lowest states are too close to rank with confidence. Only some starts reach its moments, and DFT often gives such a metal moments that the real one lacks, so this one's may not be real.", "In its magnetic order, a distortion shifts atoms by up to 0.02 Å, which is averaged out in the structure that is given."]}, "run_times": {"this_property": ["Our DFT code, r²SCAN single point with electric field gradients (18 atoms, 330 k-points, spin-polarised): 5.9 min on 16 vCPUs (Intel Xeon).", "Our DFT code, r²SCAN single point with electric field gradients on a coarser k-mesh as a check (18 atoms, 168 k-points, spin-polarised): 12 min on 16 vCPUs (Intel Xeon).", "Our DFT code, r²SCAN single point, 2 runs (18 atoms, 234 k-points, spin-polarised): 3.5 to 12 min each on 16 vCPUs (AMD EPYC).", "Together these used 9.0 vCPU-hours."]}}